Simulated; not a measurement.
{"formula": "Ir5Zn", "space_group": "P4/mmm", "property": "Bader charges", "method": {"name": "r²SCAN, with Bader's analysis of the density", "program": "our DFT code", "known_error": "In our tests on over 100 crystals, our DFT code's and VASP's mean charges of an element differed by 0.01 e in the median, and by about 0.3 e at most, in perchlorates, where our DFT code's match a calculation with all the electrons."}, "notes": ["Sites are numbered by element in the order of the structure's list, and are given only where an element's atoms differ by 0.05 e or more.", "A Bader charge is not an oxidation state: in a salt it's usually smaller, and in an alloy it also counts how the atoms share the space.", "Our own script averages the atoms' charges, and gives any maximum of the density on a bond between two like atoms of a non-metal or metalloid to those atoms.", "Electrons between the atoms, as in an electride, count as an atom's unless the density has a maximum there.", "The values leave out spin–orbit coupling."], "values": {"mean_charges_e": {"Ir": -0.11, "Zn": 0.53}, "charges_of_unlike_sites_e": {"Ir1": -0.02, "Ir2": -0.3, "Ir3": 0.04}, "mean_basin_volumes_Å3": {"Ir": 14.8, "Zn": 10.4}}, "structure": {"cell": {"a": 2.725, "c": 11.394}, "sites": [["Ir", "1a", 0, 0, 0], ["Ir", "2g", 0, 0, 0.3329], ["Ir", "2h", 0.5, 0.5, 0.1693], ["Zn", "1d", 0.5, 0.5, 0.5]], "relaxed_in": "r²SCAN", "starting_structure": "a calculated one from the Alexandria database"}, "ground_state": {"method": "r²SCAN", "program": "our DFT code", "energy_above_hull_meV_per_atom": 38, "magnetic_order": "none"}, "run_times": {"this_property": ["Our DFT code, r²SCAN single point with Bader charges (6 atoms, 972 k-points): 19 s on 4 vCPUs (AMD EPYC)."]}}